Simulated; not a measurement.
{"formula": "BaAl2Sb2", "space_group": "R-3m", "property": "electric field gradients and quadrupole couplings", "method": {"name": "r²SCAN+rVV10", "program": "dft", "known_error": "In our tests on 74 crystals, 83 quadrupole couplings of various elements lay typically 10% from the measured ones, and within 25% four times in five, though small ones can be far off."}, "notes": ["The gradients are for atoms at rest. Vzz is the tensor's principal value of largest size. A coupling is the size of eQVzz/h, for the isotope's tabulated quadrupole moment Q (Stone, IAEA, INDC(NDS)-0833, 2021).", "Spin–orbit coupling is left out, which can move the gradients at and beside Sb. In our tests it moved some heavy elements' by next to nothing, and Bi's in Bi₂Se₃ by over half."], "caution": "Some of these results are doubtful; see the notes after them.", "structure": {"cell": {"a": 4.427, "c": 27.811}, "sites": [["Ba", "3a", 0, 0, 0], ["Al", "6c", 0, 0, 0.4543], ["Sb", "6c", 0, 0, 0.2485]], "relaxed_in": "r²SCAN+rVV10", "starting_structure": "a calculated one from the Alexandria database"}, "values": {"sites": {"Ba": {"Vzz_1e21_V_per_m2": -1.25, "asymmetry": 0.0, "isotope": "137Ba", "quadrupole_coupling_size_MHz": 7.15, "highest_NQR_line_MHz": 3.58}, "Al": {"Vzz_1e21_V_per_m2": -2.62, "asymmetry": 0.0, "isotope": "27Al", "quadrupole_coupling_size_MHz": 9.29, "highest_NQR_line_MHz": 2.79}, "Sb": {"Vzz_1e21_V_per_m2": -11.9, "asymmetry": 0.0, "Vzz_axis": "along c", "isotope": "121Sb", "quadrupole_coupling_size_MHz": 156, "highest_NQR_line_MHz": 46.7}}}, "ground_state": {"method": "r²SCAN+rVV10", "program": "dft", "energy_above_hull_meV_per_atom": 52, "magnetic_order": "none"}, "notes_on_the_results": {"notes": ["By Löwdin's projections, Sb's p orbital along the axis of Vzz holds 1.35 electrons, and the two across it 1.19 each on average. These counts move charge from anions to cations, so they compare only between sites with like neighbours, and to about 0.03 electron. In our tests an imbalance of under 0.2 electron followed the gradient poorly.", "At Ba and Al, a coarser mesh of k-points may change the gradient by up to a quarter, or by 0.04 × 10²¹ V/m² where it is small.", "The remaining notes are on the crystal's structure and ground state.", "The ground state's bands, in r²SCAN+rVV10, touch or overlap only slightly, and that functional can close a real gap."]}, "run_times": {"this_property": ["r²SCAN+rVV10 single point with electric field gradients (5 atoms, 2,700 k-points): 9 s on 16 vCPUs (AMD EPYC).", "r²SCAN+rVV10 single point with electric field gradients (5 atoms, 1,350 k-points): 16 s on 4 vCPUs (AMD EPYC).", "r²SCAN+rVV10 single point (5 atoms, 722 k-points): 13 s on 4 vCPUs (AMD EPYC).", "Together these used 4.3 vCPU-minutes."]}}